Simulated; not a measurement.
{"material": "Pa-3 PdSb₂(100) on F-43m NiMnSb(100)", "family": "joints between two conductors", "design": {"substrate": "NiMnSb", "film": "PdSb2", "fit": 1}, "method": "One abrupt interface between two stoichiometric slabs in vacuum, at 0 K, with the film strained to the substrate. Indices are on the axes of each space group's standard setting. Each crystal was relaxed beforehand in r²SCAN+rVV10 in VASP. The learned potential PET-MAD ranked its faces and endings, and with D3 chose the arrangement, and but for magnetic metals and some other magnets set the film's thinning and inner displacements and each slab's far face, which DFT holds as they are. r²SCAN+rVV10 in our DFT code (PAW, 480 eV, dipole correction) relaxed up to 6 Å on each side of the interface, and the same atoms of each slab alone, for up to three pairs of endings. The values are those of the pair with the highest work of separation less the cost of its two cuts, which is the potential's less what the bare slabs gain in DFT.", "check_against_measurements": {"summary": "The works were compared with published values for 30 pairs. The 6 pairs of solid elements, whose values rest on estimated surface energies, were 0.27 J/m² off (root mean square), but the 24 of a metal on a carbide, nitride or boride, mostly measured as liquid drops and then raised by 28% (the median by which the solid metals' calculated surface energies exceed their liquids' measured surface tensions), were 1.3 J/m² too high on average, and their differences hardly beat predicting none (1.15 against 1.26 J/m²). The work functions of 41 faces, nearly all of elements, were 0.31 eV off, and 0.11 eV too low on average. Works between other compounds, and the distance, are unchecked. About a fifth of the library was added after this comparison: most of its magnets, ordered alloys and semimetals, every crystal of over 24 atoms, and those with Pr, Nd or a noble gas.", "properties": {"work of separation": {"bar": "missed, with an error in a change of 1.18 J/m², against a bar of 0.45 and 1.44 for predicting no change", "least_change_taken_as_resolved": "1.45 J/m²"}, "contact potential": {"bar": "missed, with an error in a change of 0.41 eV, against a bar of 0.30 and 0.82 for predicting no change", "least_change_taken_as_resolved": "0.45 eV"}}}, "warnings": ["r²SCAN often makes a magnetic metal's moments too large, as it may NiMnSb's.", "Nothing tests how far the two crystals would react in time, or whether this interface could be grown. Other faces, endings or oxygen contents can give very different values."], "caution": "Some of these results are doubtful; see the notes after them.", "substrate": {"formula": "NiMnSb", "space_group": "F-43m", "lattice_lengths_A": [5.867, 5.867, 5.867], "face": "(100)", "cells_in_the_ending": 1, "outer_planes_before_relaxing": "Ni, MnSb at 1.5 Å, Ni at 2.9 Å", "on_the_relaxed_bare_face": "each element's outermost atom lies at a depth of 0.0 Å for Ni, 1.3 Å for Sb and 1.4 Å for Mn", "bare_work_function_eV": 3.89}, "film": {"formula": "PdSb2", "space_group": "Pa-3", "lattice_lengths_A": [6.495, 6.495, 6.495], "face": "(100)", "cells_in_the_ending": 1, "outer_planes_before_relaxing": "Sb₂, Pd₂ at 0.8 Å, Sb₂ at 1.6 Å", "on_the_relaxed_bare_face": "each element's outermost atom lies at a depth of 0.0 Å for Sb and 0.9 Å for Pd", "note": "The lattice lengths are the unstrained crystal's, and the bare levels the strained film's.", "bare_work_function_eV": 4.58}, "fit": "2 cells of PdSb₂(100) on 5 of NiMnSb(100), with [01-1] along [031], in 86.0 Å² and 108 atoms; the film is strained by +1.0% and +1.0% in the plane and −0.7% along its normal", "values": {"work_of_separation_J_per_m2": 2.07, "shortest_distance_across_A": 2.45, "contact_potential_eV": 0.69}, "standard_errors": {}, "definitions": {"work_of_separation_J_per_m2": "The energy to part the interface into two relaxed slabs, with the film still strained.", "shortest_distance_across_A": "The shortest distance between an atom of the substrate and one of the film.", "contact_potential_eV": "The film's work function less the substrate's, on the bare faces that join."}, "search": ["the learned potential PET-MAD, with D3's dispersion, relaxed 32 placings of 2 pairs of endings, and has a work of separation of 2.57 J/m² for this one", "NiMnSb ends, before relaxing and in one cell of its face, in Ni, MnSb at 1.5 Å, Ni at 2.9 Å", "PdSb₂ ends, before relaxing and in one cell of its face, in Sb₂, Pd₂ at 0.8 Å, Sb₂ at 1.6 Å", "the potential has no spin, and was given Ti in place of Mn", "in the search, magnetic NiMnSb kept its bulk's structure throughout"], "other_endings": ["in the same DFT with NiMnSb ending in MnSb, Ni at 1.5 Å, MnSb at 2.9 Å, which ranks 1.31 J/m² behind: contact potential +0.27 eV and work of separation 0.85 J/m², with a bare work function of 4.31 eV for NiMnSb and Pd–Mn nearest across (its joined cell's furthest atom, of Sb, moved 0.24 Å)"], "bonding": "shortest distance across 2.45 Å (Sb–Ni, the film's atom first); contacts within 1.17 times their covalent radii and 0.7 Å of both atoms' shortest: Sb–Ni 12.8 per nm² at 2.45–2.86 Å, Pd–Ni 5.8 per nm² at 2.59–3.00 Å, Sb–Mn 3.5 per nm² at 2.80–2.92 Å, Sb–Sb 1.2 per nm² at 3.08 Å", "magnetism": ["bulk NiMnSb is ferromagnetic, with 3.9 µB on Mn and 4.0 µB for each formula unit, which came lowest from 9 collinear starts in VASP's r²SCAN before it was relaxed, by 77 meV for each magnetic atom; longer and non-collinear orders weren't tried, and the real crystal's may differ", "in our DFT code's spheres, which differ from VASP's, its magnetic atoms nearest the interface have 3.8 to 3.9 µB on Mn, against 3.9 µB on Mn at the bare face; inside the slab they have 3.8 µB on Mn", "with spins started as in the bulk, the joined cell has 82.5 µB, and its parts 84.8"], "moments_of_the_structures_atoms_bohr_magnetons": [4.1, -0.1, 0.12, 3.85, -0.06, 0.21, 3.85, -0.06, 0.21, 3.79, -0.05, 0.14, 4.1, -0.1, 0.12, 3.85, -0.06, 0.21, 3.84, -0.06, 0.21, 3.82, -0.04, 0.12, 4.1, -0.1, 0.12, 3.85, -0.06, 0.22, 3.85, -0.06, 0.2, 3.9, -0.04, 0.21, 4.09, -0.1, 0.12, 3.85, -0.06, 0.22, 3.84, -0.06, 0.22, 3.89, -0.05, 0.31, 4.1, -0.1, 0.12, 3.85, -0.06, 0.23, 3.85, -0.06, 0.19, 3.93, -0.04, 0.24, -0.0, -0.0, -0.0, -0.0, 0.0, 0.0, 0.0, -0.0, 0.0, -0.0, 0.0, -0.0, -0.0, -0.0, 0.0, -0.01, -0.01, -0.0, 0.01, -0.02, -0.0, -0.01, -0.0, -0.02, 0.0, -0.0, 0.0, -0.0, -0.0, 0.0, 0.0, 0.0, 0.0, -0.0, 0.0, 0.01, -0.0, 0.0, 0.0, 0.0, -0.01, -0.01, 0.0, 0.0, 0.01, -0.0, -0.03, -0.0], "structure": {"cell_A": [[4.148, 8.297, 0.0], [-8.297, 4.148, 0.0], [0.0, 0.0, 35.84]], "symbols": "Mn Sb Ni Mn Sb Ni Mn Sb Ni Mn Sb Ni Mn Sb Ni Mn Sb Ni Mn Sb Ni Mn Sb Ni Mn Sb Ni Mn Sb Ni Mn Sb Ni Mn Sb Ni Mn Sb Ni Mn Sb Ni Mn Sb Ni Mn Sb Ni Mn Sb Ni Mn Sb Ni Mn Sb Ni Mn Sb Ni Sb Sb Pd Pd Sb Sb Sb Sb Pd Pd Sb Sb Sb Sb Pd Pd Sb Sb Sb Sb Pd Pd Sb Sb Sb Sb Pd Pd Sb Sb Sb Sb Pd Pd Sb Sb Sb Sb Pd Pd Sb Sb Sb Sb Pd Pd Sb Sb", "substrate_atoms": 60, "positions_from_the_learned_potential_A": [[-4.15, 4.15, 6.66], [-2.07, 6.22, 6.66], [-4.15, 6.22, 8.12], [-2.07, 6.22, 9.59], [-4.15, 4.15, 9.59], [-2.07, 4.15, 11.06], [-4.15, 4.15, 12.52], [-2.07, 6.22, 12.52], [-4.15, 6.22, 13.99], [-2.07, 6.22, 15.46], [-4.15, 4.15, 15.46], [-2.07, 4.15, 16.92], [-4.15, 8.3, 6.66], [-2.07, 10.37, 6.66], [-4.15, 10.37, 8.12], [-2.07, 10.37, 9.59], [-4.15, 8.3, 9.59], [-2.07, 8.3, 11.06], [-4.15, 8.3, 12.52], [-2.07, 10.37, 12.52], [-4.15, 10.37, 13.99], [-2.07, 10.37, 15.46], [-4.15, 8.3, 15.46], [-2.07, 8.3, 16.92], [0.0, 0.0, 6.66], [-6.22, 6.22, 6.66], [-0.0, 2.07, 8.12], [-6.22, 6.22, 9.59], [0.0, 0.0, 9.59], [-6.22, 4.15, 11.06], [0.0, 0.0, 12.52], [-6.22, 6.22, 12.52], [-0.0, 2.07, 13.99], [-6.22, 6.22, 15.46], [0.0, 0.0, 15.46], [-6.22, 4.15, 16.92], [-0.0, 4.15, 6.66], [2.07, 6.22, 6.66], [-0.0, 6.22, 8.12], [2.07, 6.22, 9.59], [-0.0, 4.15, 9.59], [-6.22, 8.3, 11.06], [-0.0, 4.15, 12.52], [2.07, 6.22, 12.52], [-0.0, 6.22, 13.99], [2.07, 6.22, 15.46], [-0.0, 4.15, 15.46], [2.07, 4.15, 16.92], [-0.0, 8.3, 6.66], [-2.07, 2.07, 6.66], [-0.0, 10.37, 8.12], [-2.07, 2.07, 9.59], [-0.0, 8.3, 9.59], [2.07, 8.3, 11.06], [-0.0, 8.3, 12.52], [-2.07, 2.07, 12.52], [-0.0, 10.37, 13.99], [-2.07, 2.07, 15.46], [-0.0, 8.3, 15.46], [2.07, 8.3, 16.92], [-3.45, 3.74, 29.18], [-1.97, 9.69, 29.18], [-5.73, 7.48, 28.25], [-3.63, 11.55, 28.26], [-5.76, 4.88, 27.9], [-3.14, 7.39, 27.9], [-2.73, 4.01, 26.18], [-1.24, 9.91, 26.18], [-1.11, 2.03, 25.36], [-5.28, 4.17, 25.36], [-7.88, 4.14, 24.59], [-5.27, 6.71, 24.59], [-4.22, 3.52, 22.95], [-2.68, 9.31, 22.9], [-6.42, 7.27, 22.15], [-4.34, 11.33, 22.22], [-6.48, 4.68, 21.68], [-3.83, 7.16, 21.49], [-2.83, 4.1, 19.62], [-1.73, 10.15, 18.45], [-1.35, 2.19, 18.71], [-5.44, 4.18, 19.38], [-8.05, 4.31, 18.64], [-5.2, 6.43, 18.19], [2.78, 5.81, 29.18], [0.1, 3.47, 29.18], [0.49, 9.56, 28.25], [-1.56, 5.33, 28.26], [0.46, 6.96, 27.9], [-1.06, 1.16, 27.9], [-4.8, 10.23, 26.18], [0.84, 3.69, 26.18], [-3.19, 8.25, 25.36], [0.94, 6.24, 25.36], [-1.66, 6.22, 24.59], [0.95, 8.79, 24.59], [1.9, 5.65, 22.92], [-0.65, 3.16, 22.94], [-0.1, 9.25, 22.21], [-2.22, 5.13, 22.13], [-0.2, 6.71, 21.33], [-1.71, 0.98, 21.43], [-4.83, 10.15, 19.81], [0.84, 3.62, 19.38], [-3.34, 8.12, 19.12], [1.06, 6.2, 18.8], [-1.54, 6.25, 18.23], [0.78, 8.83, 18.96]], "relaxed_positions_A": [[-4.15, 4.15, 6.66], [-2.07, 6.22, 6.66], [-4.15, 6.22, 8.12], [-2.07, 6.22, 9.59], [-4.15, 4.15, 9.59], [-2.07, 4.15, 11.06], [-4.13, 4.14, 12.54], [-2.05, 6.22, 12.52], [-4.14, 6.22, 13.98], [-2.06, 6.14, 15.41], [-4.07, 4.12, 15.47], [-2.05, 4.11, 17.05], [-4.15, 8.3, 6.66], [-2.07, 10.37, 6.66], [-4.15, 10.37, 8.12], [-2.07, 10.37, 9.59], [-4.15, 8.3, 9.59], [-2.07, 8.3, 11.06], [-4.15, 8.29, 12.52], [-2.05, 10.36, 12.51], [-4.14, 10.37, 13.95], [-2.02, 10.37, 15.4], [-4.17, 8.33, 15.43], [-2.05, 8.27, 16.69], [0.0, 0.0, 6.66], [-6.22, 6.22, 6.66], [0.0, 2.07, 8.12], [-6.22, 6.22, 9.59], [0.0, 0.0, 9.59], [-6.22, 4.15, 11.06], [0.01, 0.01, 12.5], [-6.21, 6.22, 12.52], [0.02, 2.11, 14.02], [-6.19, 6.27, 15.47], [0.05, -0.02, 15.37], [-6.17, 4.14, 16.83], [0.0, 4.15, 6.66], [2.07, 6.22, 6.66], [0.0, 6.22, 8.12], [2.07, 6.22, 9.59], [0.0, 4.15, 9.59], [-6.22, 8.3, 11.06], [0.01, 4.14, 12.56], [2.08, 6.22, 12.51], [0.03, 6.19, 14.0], [2.09, 6.23, 15.52], [0.05, 4.15, 15.59], [2.12, 4.32, 17.11], [0.0, 8.3, 6.66], [-2.07, 2.07, 6.66], [0.0, 10.37, 8.12], [-2.07, 2.07, 9.59], [0.0, 8.3, 9.59], [2.07, 8.3, 11.06], [0.02, 8.28, 12.53], [-2.04, 2.08, 12.53], [0.06, 10.36, 13.98], [-2.02, 2.08, 15.6], [0.09, 8.28, 15.44], [2.21, 8.27, 16.95], [-3.46, 3.76, 29.19], [-1.99, 9.71, 29.19], [-5.75, 7.5, 28.26], [-3.64, 11.57, 28.26], [-5.77, 4.9, 27.9], [-3.15, 7.41, 27.9], [-2.74, 4.03, 26.19], [-1.25, 9.93, 26.18], [-1.13, 2.05, 25.36], [-5.3, 4.19, 25.36], [-7.89, 4.16, 24.6], [-5.29, 6.73, 24.59], [-4.31, 3.57, 22.96], [-2.76, 9.31, 22.89], [-6.45, 7.27, 22.15], [-4.38, 11.33, 22.21], [-6.51, 4.67, 21.62], [-3.88, 7.21, 21.37], [-2.87, 4.14, 19.65], [-1.74, 10.09, 18.3], [-1.33, 2.18, 18.9], [-5.48, 4.11, 19.33], [-8.08, 4.31, 18.44], [-5.32, 6.39, 18.16], [2.76, 5.83, 29.19], [0.09, 3.49, 29.19], [0.48, 9.58, 28.26], [-1.57, 5.35, 28.26], [0.45, 6.98, 27.9], [-1.08, 1.18, 27.9], [-4.82, 10.25, 26.19], [0.82, 3.71, 26.18], [-3.2, 8.27, 25.36], [0.93, 6.26, 25.36], [-1.67, 6.24, 24.6], [0.94, 8.81, 24.59], [1.85, 5.67, 22.94], [-0.71, 3.13, 22.92], [-0.17, 9.28, 22.24], [-2.28, 5.16, 22.14], [-0.26, 6.74, 21.38], [-1.79, 0.95, 21.46], [-4.88, 10.24, 19.72], [0.82, 3.6, 19.56], [-3.48, 8.16, 18.9], [0.92, 6.19, 18.94], [-1.62, 6.32, 18.17], [0.77, 8.84, 18.88]], "largest_force_eV_per_A": 0.058}, "notes_on_the_results": {"warnings": ["The joined cell has rearranged, moving an atom of Sb in PdSb₂ by 1.6 Å, and another search could end elsewhere."]}, "run_times": ["structure search with the learned potential PET-MAD and D3 (108 atoms): 142 s on 16 vCPUs (Intel Xeon).", "r²SCAN+rVV10 relaxation of a slab in our DFT code, 5 runs (48 to 108 atoms): 61 to 935 s each on 16 vCPUs (AMD EPYC, Intel Xeon).", "r²SCAN+rVV10 single point of a slab in our DFT code, 2 runs (108 atoms): 434 to 455 s each on 60 vCPUs (AMD EPYC, Intel Xeon).", "r²SCAN+rVV10 single point of a slab in our DFT code, 3 runs (48 to 60 atoms): 104 to 111 s each on 16 vCPUs (Intel Xeon)."]}